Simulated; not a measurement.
{"formula": "CrAg7", "space_group": "Fm-3m", "property": "optical response and colour of a metal", "method": {"name": "r²SCAN", "program": "dft", "known_error": "In our tests on 21 metals, its reflectance near 633 nm missed the measured one by 4 percentage points in the median, but by 19 to 28 in copper, TiN and AuAl₂, and in an earlier test by 38 in VN."}, "notes": ["The spectrum is that of independent particles, without local fields or spin–orbit coupling. The free electrons' damping isn't calculated, but taken as 0.1 eV. The transitions between bands are smeared by 0.1 eV, and their lifetimes, which would smooth peaks and dips, are left out.", "A reflectance is a flat surface's at normal incidence, and the colour is that of its mirror reflection in daylight. They and ε are means over polarisations. The film is free-standing and has that mean ε, and the sunlight is AM1.5G. The sphere is far smaller than the wavelength, and a value for a range is a mean over photon energy.", "r²SCAN puts the filled d bands of Ag too high, so any transitions from them begin too low, in a true metal by some tenths of an eV. These are the figures of the magnetic order that is given, and can change much with that order. The plasma energy and colour can be far off if the moments are false.", "The lowest plasmon is taken as the first energy at which ε₁ rises through zero with an ε₂ under 2, or under 5 if that zero is sharp.", "The remaining notes are on the crystal's structure and ground state.", "r²SCAN puts the magnetic metals Cr, Fe and Co too low in energy beside many of their compounds, so one that has been made can seem unstable, most of all where that element is among its competing phases.", "r²SCAN can give a metal moments that are too large, or that the real one lacks, and can choose the wrong order."], "values": {"unscreened_plasma_energy_of_free_electrons_eV": 6.45, "lowest_plasmon_eV": null, "interband_onset_eV": null, "reflectance_percent": {"450 nm": 74, "550 nm": 76, "633 nm": 79, "650 nm": 80}, "permittivity_at_633_nm": {"ε1": -15, "ε2": 8.7}, "interband_ε2": {"0.5 eV": 91, "0.75 eV": 70, "1 eV": 27, "1.25 eV": 15, "1.5 eV": 12, "2 eV": 8.0, "3 eV": 2.7, "5 eV": 4.6}, "plasmonic_quality_−ε1/ε2_at_633_nm": 1.7, "colour_CIELAB": {"L*": 90, "a*": 0, "b*": 2, "C*": 2}, "sunlight_absorbed_by_an_opaque_piece_percent": 19, "daylight_through_a_10_nm_film_percent": 38, "absorption_of_a_small_sphere_in_water_um2_per_um3": {"400 to 700 nm": 32, "700 to 1350 nm": 2.4}, "mean_interband_ε2_from_800_to_2500_nm": 39}, "structure": {"cell": {"a": 8.198}, "sites": [["Cr", "4a", 0, 0, 0], ["Ag", "4b", 0.5, 0.5, 0.5], ["Ag", "24d", 0, 0.25, 0.25]], "relaxed_in": "r²SCAN", "starting_structure": "a calculated one from the Alexandria database"}, "ground_state": {"method": "r²SCAN", "program": "dft", "energy_above_hull_meV_per_atom": 85, "magnetic_order": "ferromagnetic"}, "notes_on_the_results": {"notes": ["The mean ε₁ first rises through zero at 4.56 eV, but with an ε₂ of 4.3 that is too damped to count as a plasmon. With such a loss a zero counts only if its width is under a fifth of its energy, and this one's width is more than that energy. The mean ε has no plasmon up to 24 eV.", "Up to 8 eV, the mean ε₂ of the transitions between bands has a local peak of 4.7 at 4.9 eV. It is already over 1 at 0.3 eV, the lowest energy that is looked at, so no onset is given.", "Between 0.5 and 5 eV, a small sphere of it in water absorbs with its most prominent peak at 3.16 eV, where its cross-section for each volume is 133 μm² per μm³ and ε is −3.3 + 2.5i. The sphere's plasmon needs ε₁ near −3.5 and a small ε₂."]}, "run_times": {"this_property": ["r²SCAN single point with independent-particle optics (8 atoms, 9×9×9 k-mesh, 124 bands, k·p interpolation between the k-points, spin-polarised): 3.0 min on 4 vCPUs (Intel Xeon)."]}}